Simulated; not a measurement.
{"step": "Sc(Cp)* → Sc* + (Cp)*", "abbreviations": {"Cp": "cyclopentadienyl, C5H5"}, "face": "ScSi(010)", "about": "Part of a network of reactions for the thermal atomic layer deposition of ScSi on itself. The slab was cut from the crystal at rev-vdW-DF2's lattice (a = 3.975, b = 9.870, c = 3.658 Å), and is 7.6 Å thick, with its lowest 50% of atoms held and Sc and Si outermost. In rev-vdW-DF2 it had the lowest surface energy of 26 endings of 9 low-index faces that aren't polar, each in its smallest cell, at chemical potentials midway between those of the film's equilibria with its two neighbouring solids. In rev-vdW-DF2's tests of this slab with Cl, CO and an adatom, a finer k-mesh than the energies' moved an energy of adsorption by up to 0.01 eV (0.6%), a wider cell (where the site was the same) by 0.007 eV (0.3%), and more held layers by 0.02 eV (1.1%), where the percentages are of those energies' mean size. Its low work function can bring the program's warning of density in the vacuum, but 7.5 Å more vacuum moved the energies of HN(CH₃)₂, CH₃ and Br by at most 0.001 eV (0.1% of their binding).", "method": "Plane-wave PAW DFT in our DFT code. rev-vdW-DF2 made the structures and vibrations, from starts that learned potentials proposed, and r²SCAN+rVV10, optB88-vdW and RPBE are single points on those structures. optB88-vdW is close kin to rev-vdW-DF2, so their agreement shows little, and RPBE has no dispersion, so it binds large fragments too weakly. A star marks what is adsorbed. Each fragment is alone in its cell on a clean face, where a film that grows is crowded and rough. Energies are electronic, with no zero-point energy unless they say so. The slab is Sc32Si32, with its lowest 32 atoms held, in a cell of 1.16 nm² by 25 Å, with a dipole correction. Its k-mesh is 2×2 shifted for structures and 3×3 for energies, which are extrapolated from a Gaussian smearing of 0.2 eV. Each energy had a search for lower electronic states. rev-vdW-DF2's also tested for a magnet, and the other methods have spin only where it found one. Wavenumbers are with the slab held still, so by the reduced mass the stretch of a bond to one of its atoms is too low, by up to about half where that atom is much the lighter. Reactants and products are each at their lowest found, and apart, from runs that aren't among those timed here. Atoms count as bonded within 1.22 times the sum of their covalent radii plus 0.1 Å, and hollows of different stacking aren't told apart.", "search": "The learned potential PET-MAD began 32 scans, and refined the lowest, which it also tried at 24 other places. Another learned potential climbed from 32 copies of the lowest tops. DFT tried 2 of the lowest paths, and a lower one may exist. Moves between sites and conformers are taken to be faster than the step. One calculator jumped between all these structures, which is the likely cause of any warning on its trajectory's energy.", "known_errors": ["Against 15 barriers of small molecules on Ru, Rh, Ir and NiAl, derived from measurements (three are those of functionals that match molecular beams, one of them RPBE), the mean absolute error was 0.41 eV (46% of the mean size) in rev-vdW-DF2, 0.50 (55%) in r²SCAN+rVV10, 0.35 (39%) in optB88-vdW and 0.16 (18%) in RPBE. On average rev-vdW-DF2 put the 7 from the gas 0.56 eV (77%) too low, the 5 splittings on the surface 0.29 eV (31%) too low and the 3 recombinations 0.28 eV (22%) too high. In rev-vdW-DF2, 29 differences between them of over 0.2 eV (0.87 on average) were 58% off, and 86% had the right sign. So rev-vdW-DF2 missed our pass mark (0.2 eV and 25%, with differences under 50% off and 85% right in sign). RPBE met it. Trends between faces are barely tested. No measured case had a halogen, a precursor or a large ligand, or was on Mo or a silicide.", "In all 26 whole reactions that were checked against tabulated enthalpies (of metal halides, carbonyls and RuO₄), all four methods put the way from the gaseous precursor to the film too far uphill, by a mean 1.6 to 1.9 eV a molecule (47% to 57% of the mean size). Their spread doesn't show this error, and how it's shared among the steps is unknown.", "A random 162 steps were searched again on PET-MAD alone, about three times as hard and from another seed. In rev-vdW-DF2 its top was over 0.1 eV lower (about 14% of a typical barrier) in 24, and that much higher in 11. Only 10 of the lower ones were converged saddles that lead to the products, and those were at most 0.5 eV lower.", "As a test of the program alone, VASP made r²SCAN+rVV10 single points on the same structures for 1099 steps of smaller fragments without spin. Its barriers differed from our DFT code's by a mean 0.004 eV (0.6% of their mean size), and by at most 0.03."], "outcome": "The top is a saddle that was converged on DFT's forces, with a negative curvature along its mode. DFT relaxations from its two sides gave the structures before and after it. Those could stop at 0.05 eV/Å, so either may be a shelf and no true minimum. It's the highest point of a path of several stages, not all of which DFT followed.", "top_above_the_reactants_eV": {"rev-vdW-DF2": 1.19, "r²SCAN+rVV10": 1.42, "optB88-vdW": 1.14, "RPBE": 1.36, "range": "0.28 eV, 22% of their mean size (0.28 eV without RPBE)"}, "reaction_energy_eV": {"rev-vdW-DF2": 0.82, "r²SCAN+rVV10": 1.03, "optB88-vdW": 0.78, "RPBE": 0.86, "range": "0.25 eV, 29% of their mean size (0.25 eV without RPBE)", "signs": "agree"}, "rates": {"about": "By transition-state theory, at kT/h over the highest in free energy of the top and the two sides, with no tunnelling, diffusion or count of equivalent paths. Where two fragments meet, a constant is per site, and is to be multiplied by both coverages. The adsorbate's atoms vibrate harmonically on a rigid slab, with imaginary modes and those under 50 cm⁻¹ raised to that, which understates the entropy of what is loosely bound.", "°C": [200, 300, 400], "forward": {"rev-vdW-DF2_zero_point_change_to_the_top_eV": 0.01, "rev-vdW-DF2_prefactor_over_the_top_at_300_°C_per_s": "5.0e+12", "log10_rate_constant_per_s": {"rev-vdW-DF2": [-0.1, 2.2, 3.7], "r²SCAN+rVV10": [-2.5, 0.2, 2.1], "optB88-vdW": [0.5, 2.6, 4.2], "RPBE": [-1.9, 0.7, 2.5], "range": [3.0, 2.4, 2.1], "range_without_RPBE": [3.0, 2.4, 2.1]}}, "backward": {"rev-vdW-DF2_zero_point_change_to_the_top_eV": -0.02, "rev-vdW-DF2_prefactor_over_the_top_at_300_°C_per_s": "1.6e+12", "log10_rate_constant_per_s": {"rev-vdW-DF2": [8.4, 9.1, 9.5], "r²SCAN+rVV10": [8.2, 8.9, 9.4], "optB88-vdW": [8.6, 9.2, 9.7], "RPBE": [7.0, 8.0, 8.6], "range": [1.6, 1.2, 1.1], "range_without_RPBE": [0.4, 0.3, 0.3]}}}, "in_rev-vdW-DF2": {"apart": {"Sc(Cp)*": "Sc to 4 Sc and 1 Si; C to 1 Sc (×2); H to 1 Sc (×2)", "Sc*": "Sc to 4 Sc and 1 Si", "(Cp)*": "C to 1 Sc (×5)"}, "along_the_path": {"before": {"eV_against_the_top_on_the_structures_mesh": -0.31, "parting_Sc1–C4_Å": 2.48, "bonded": "Sc to 4 Sc and 1 Si; C to 1 Sc (×5)"}, "top": {"eV_against_the_top_on_the_structures_mesh": 0.0, "parting_Sc1–C4_Å": 3.26, "bonded": "Sc to 2 Sc and 2 Si; C to 1 Sc (×5)"}, "after": {"eV_against_the_top_on_the_structures_mesh": -0.45, "parting_Sc1–C4_Å": 5.02, "bonded": "Sc to 4 Sc and 1 Si; C to 1 Sc (×5)"}}, "at_the_top": {"bonds_to_the_slab_Å": {"Sc1–Si(s)": [2.86, 3.0], "Sc1–Sc(s)": [2.88, 2.9], "C2–Sc(s)": [2.59], "C4–Sc(s)": [2.57], "C6–Sc(s)": [2.54], "C8–Sc(s)": [2.52], "C10–Sc(s)": [2.55]}, "own_bonds_Å": {"C2–C4": 1.42, "C4–C6": 1.42, "C6–C8": 1.42, "C2–C10": 1.42, "C8–C10": 1.42}, "bader_charge_e": -0.34, "bader_charges_e": {"Sc1": 0.45, "C2": -0.13, "C4": -0.17, "C6": -0.17, "C8": -0.14, "C10": -0.15}, "work_function_eV": {"clean": 2.93, "with_it": 3.28}, "d_band_centre_of_the_bonded_atoms_when_clean_eV": 1.38, "moment_of_the_cell_μB": 1.63, "largest_move_of_a_slab_atom_Å": 0.43, "wavenumbers_cm-1": "24i 51 79 80 122 171 193 228 237 589 592 692 723 743 805 817 833 843 988 1006 1037 1061 1119 1241 1346 1356 1415 1421 3012 3075 3085 3106 3144", "structure_Å": "Sc1 0.00 0.00 1.98; C2 -2.16 -3.99 2.70; H3 -3.25 -3.93 2.74; C4 -1.26 -2.90 2.78; H5 -1.58 -1.86 2.95; C6 0.06 -3.41 2.72; H7 0.99 -2.83 2.80; C8 -0.02 -4.82 2.59; H9 0.82 -5.51 2.58; C10 -1.40 -5.18 2.58; H11 -1.77 -6.20 2.57; Si(s) -1.09 -1.18 -0.38; Si(s) 1.29 1.43 -0.31; Sc(s) 1.64 -1.26 -0.03; Sc(s) -1.42 1.53 -0.03; Sc(s) -0.92 -3.89 0.43"}}, "run_times": ["a search for a fragment's poses with the learned potential PET-MAD (75 atoms): 412 s on 16 vCPUs (AMD EPYC).", "a search for a step's saddles with the learned potential PET-MAD (75 atoms): 1,877 s on 16 vCPUs (Intel Xeon).", "rev-vdW-DF2 search for a saddle and its ends in our DFT code, with the learned potential PET-MAD choosing the steps, 2 runs (75 atoms): 511 to 1,636 s each on 16 vCPUs (AMD EPYC).", "rev-vdW-DF2 relaxation of a slab in our DFT code (64 atoms): 66 s on 16 vCPUs (Intel Xeon).", "rev-vdW-DF2 single point on a slab in our DFT code, with a search for lower electronic states, 3 runs (64 to 75 atoms): 26 to 446 s each on 16 vCPUs (AMD EPYC, Intel Xeon).", "r²SCAN+rVV10 single point on a slab in our DFT code, with a search for lower electronic states, 2 runs (64 to 75 atoms): 99 to 848 s each on 16 vCPUs (AMD EPYC, Intel Xeon).", "optB88-vdW single point on a slab in our DFT code, with a search for lower electronic states, 2 runs (64 to 75 atoms): 34 to 245 s each on 16 vCPUs (AMD EPYC).", "RPBE single point on a slab in our DFT code, with a search for lower electronic states, 2 runs (64 to 75 atoms): 48 to 417 s each on 16 vCPUs (Intel Xeon).", "searches for saddles and their ends with a learned potential, and not DFT (75 atoms): 26 s on one shared H100.", "rev-vdW-DF2 force constants of an adsorbate by finite differences in our DFT code, 2 runs (75 atoms): 895 to 2,166 s each on 16 vCPUs (AMD EPYC, Intel Xeon)."]}